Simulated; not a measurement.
{"formula": "La2Ag5Al3", "space_group": "P-4m2", "property": "relaxed structure and formation energy", "method": {"name": "r²SCAN", "program": "dft", "known_error": "On alloys and other crystals with few anions or none in our tests, it missed measured formation enthalpies by 0.05 eV per atom and volumes by 1.5% on average. Its competing phases and elements may have used any of our builds. Put on one zero, their energies agreed within 0.13 meV per atom in nine of ten, but about one magnetic run in fifty ended in another state."}, "notes": ["A learned potential took the relaxation's first steps, and DFT finished it. No distortion of lower symmetry was looked for, except any that an order of spins or orbitals brings, so the crystal may be unstable against one.", "The hull is built from a list of measured and predicted phases of these elements, in the same method. Most of those were relaxed by a learned potential and then loosely by DFT, which in a few left the potential's cell as it was.", "In our tests the cohesive energies of 22 transition metals missed by 0.4 eV per atom on average, and a compound carries its elements' errors in proportion.", "The states at the Fermi level are averaged over about 0.1 eV.", "A label such as Ag1 counts that element's sites, in the structure's order.", "The formation energy is relative to double hcp La, fcc Ag and fcc Al.", "Our list of phases has no other structure of this formula, so none was compared."], "values": {"formation_energy_eV_per_atom": -0.291, "energy_above_hull_meV_per_atom": 72, "cohesive_energy_eV_per_atom": 3.59, "band_gap_eV": 0.0, "states_at_fermi_level_per_eV_per_atom": 0.61, "unenhanced_sommerfeld_coefficient_mJ_per_K2_per_mol_of_atoms": 1.45, "density_g_per_cm3": 6.83, "volume_Å3_per_atom": 21.83, "magnetic_order": "none", "dimensions_of_bonding": 3, "is_polar": false, "nearest_neighbours_Å": {"Ag–Al": 2.54, "Al–Al": 2.64, "Ag–Ag": 2.77, "La–Al": 3.33}, "neighbours": {"La": "6 Al (4 at 3.33 and 2 at 3.51 Å) and 10 Ag (4 at 3.34, 2 at 3.51 and 4 at 3.70 Å)", "Ag1 and Ag2": "8 Ag at 2.77 to 3.08 Å and 4 La at 3.70 Å [distorted cuboctahedron]", "Ag3": "8 Al (4 at 2.64 and 4 at 3.08 Å) and 4 La at 3.51 Å [distorted cuboctahedron]", "Ag4": "1 Al at 2.54 Å, 4 Ag at 2.77 Å and 4 La at 3.34 Å", "Al1": "4 Al at 2.64 Å, 4 Ag at 3.08 Å and 4 La at 3.51 Å [distorted cuboctahedron]", "Al2": "3 Ag (1 at 2.54 and 2 at 2.64 Å), 2 Al at 2.64 Å and 4 La at 3.33 Å"}, "lowest_mixture_of_other_formulas": [{"formula": "La2Ag5Al5", "space_group": "Pmmm", "share_of_atoms": 0.62, "formation_energy_eV_per_atom": -0.394, "structure_is_from": "Alexandria"}, {"formula": "La14Ag51", "space_group": "P-6", "share_of_atoms": 0.255, "formation_energy_eV_per_atom": -0.253, "structure_is_from": "the Materials Project"}, {"formula": "LaAgAl", "space_group": "Imm2", "share_of_atoms": 0.126, "formation_energy_eV_per_atom": -0.439, "structure_is_by_analogy": true}], "energy_above_that_mixture_meV_per_atom": 72}, "structure": {"cell": {"a": 4.36, "c": 11.483}, "sites": [["La", "2g", 0, 0.5, 0.2605], ["Ag", "1a", 0, 0, 0], ["Ag", "1b", 0.5, 0.5, 0], ["Ag", "1c", 0.5, 0.5, 0.5], ["Ag", "2g", 0, 0.5, 0.8514], ["Al", "1d", 0, 0, 0.5], ["Al", "2g", 0, 0.5, 0.6299]], "relaxed_in": "r²SCAN", "before_relaxation": {"source": "a calculated one from the Alexandria database", "space_group": "P-4m2", "cell": {"a": 4.341, "c": 11.779}, "sites": [["La", "2g", 0, 0.5, 0.2624], ["Ag", "1a", 0, 0, 0], ["Ag", "1b", 0.5, 0.5, 0], ["Ag", "1c", 0.5, 0.5, 0.5], ["Ag", "2g", 0, 0.5, 0.8468], ["Al", "1d", 0, 0, 0.5], ["Al", "2g", 0, 0.5, 0.6298]]}}, "notes_on_the_results": {"notes": ["No lower state came from starting with parallel or opposed spins."]}, "run_times": {"relaxation_and_ground_state": ["The learned potential PET-MAD, first guess at the structure, which DFT may not use (10 atoms): 16 s on 4 vCPUs (Intel Xeon).", "r²SCAN single point, 9 runs: from 19 s (10 atoms, 144 k-points, light settings) to 82 s (20 atoms, 72 k-points, spin-polarised, light settings) on 4 vCPUs (Intel Xeon), summing to 7.7 min.", "r²SCAN single point, 2 runs (20 atoms, 72 k-points, spin-polarised, light settings): 14 to 19 s each on 16 vCPUs (AMD EPYC).", "r²SCAN relaxation (10 atoms, 196 k-points, 5 steps): 9 s on 16 vCPUs (AMD EPYC).", "r²SCAN single point with band energies (10 atoms, 196 k-points, bands at 121 k-points): 13 s on 16 vCPUs (Intel Xeon).", "Together these used 46 vCPU-minutes."]}}